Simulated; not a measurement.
{"material": "amorphous Ge₃₆As₂₈Te₂₆S₁₀", "nominal_atomic_percent": {"As": 28.0, "Ge": 36.0, "S": 10.0, "Te": 26.0}, "how_its_cells_were_made": "A learned potential (a NEP) cooled 6 melts of about 100 atoms (starting temperature 1200 K) at 0.7 K/ps, under 0.3 GPa, and another, PET-MAD, annealed them. VASP, in r²SCAN+rVV10 without spin, then relaxed each glass's atoms and volume at 0 K. The melts were cooled under a load, which was chosen to bring six trial glasses near their measured densities. So fast a quench leaves more disorder than a real glass has, and the composition may really crystallise or unmix.", "cell": "Number 4 of 6. One cell's values scatter about the glass's.", "atoms_in_the_cell": {"As": 28, "Ge": 36, "S": 10, "Te": 26}, "structure": {"method": "A learned potential's quench, last relaxed in r²SCAN+rVV10 by our DFT code.", "cubic_cell_side_angstrom": 14.116, "positions_angstrom": {"As": [[1.23, 12.68, 6.39], [0.83, 13.56, 4.09], [1.02, 1.86, 4.7], [12.51, 13.34, 4.49], [2.99, 11.31, 10.21], [3.86, 7.5, 0.73], [10.99, 2.72, 12.87], [12.22, 11.72, 6.36], [4.17, 10.76, 8.11], [3.66, 5.04, 0.24], [10.82, 4.06, 10.76], [2.58, 9.11, 7.26], [8.87, 6.84, 8.87], [6.72, 8.74, 6.52], [7.98, 3.37, 1.43], [0.89, 0.53, 8.99], [0.35, 2.81, 9.92], [11.93, 4.03, 0.68], [1.76, 4.75, 1.86], [2.46, 0.7, 1.01], [12.84, 2.62, 4.27], [13.05, 9.39, 5.87], [0.7, 1.43, 13.6], [12.26, 3.14, 8.9], [0.44, 5.49, 6.37], [11.11, 7.62, 2.52], [13.59, 4.95, 4.05], [14.11, 5.09, 12.1]], "Ge": [[9.44, 9.3, 11.12], [7.86, 0.37, 13.0], [5.63, 7.97, 13.17], [10.53, 8.33, 7.75], [3.21, 1.07, 9.88], [12.85, 9.07, 3.45], [9.19, 2.27, 9.82], [5.45, 3.39, 1.13], [0.23, 3.83, 0.09], [5.08, 5.57, 8.69], [12.12, 1.93, 1.96], [1.56, 4.04, 8.14], [9.8, 11.7, 5.78], [1.2, 10.33, 5.66], [10.06, 0.42, 2.68], [4.35, 1.58, 13.82], [9.17, 8.67, 3.67], [6.91, 0.54, 5.52], [9.0, 5.13, 7.0], [8.88, 12.34, 3.57], [8.87, 3.91, 13.32], [9.11, 9.38, 6.03], [4.62, 9.88, 11.78], [2.33, 2.49, 2.68], [13.88, 11.69, 11.67], [7.23, 6.46, 5.64], [4.36, 8.34, 5.75], [8.62, 6.19, 12.36], [11.13, 12.3, 13.87], [10.04, 1.45, 7.22], [0.6, 10.42, 0.54], [6.57, 7.75, 8.77], [2.1, 9.67, 3.48], [2.46, 5.81, 11.89], [5.53, 13.7, 12.8], [10.7, 6.88, 11.03]], "S": [[2.33, 11.16, 1.91], [4.24, 9.0, 3.66], [8.16, 1.09, 1.17], [12.18, 10.64, 12.62], [1.22, 12.21, 13.23], [13.28, 0.38, 0.84], [6.81, 13.03, 3.9], [7.69, 6.93, 3.46], [0.66, 8.06, 2.77], [8.47, 10.44, 2.39]], "Te": [[5.99, 5.82, 11.71], [6.92, 10.01, 10.15], [12.58, 5.65, 8.05], [8.52, 13.26, 7.43], [12.52, 11.37, 2.29], [10.85, 10.52, 9.28], [13.02, 13.88, 10.59], [8.08, 7.99, 0.11], [12.77, 7.1, 13.01], [12.55, 0.7, 6.86], [11.14, 5.82, 4.43], [3.34, 2.88, 11.77], [3.83, 12.82, 6.52], [0.79, 9.92, 10.0], [8.79, 11.06, 13.15], [2.21, 8.36, 12.94], [7.23, 2.59, 11.74], [3.59, 2.48, 7.62], [4.83, 2.5, 3.51], [2.37, 6.33, 9.19], [5.41, 13.74, 10.17], [4.88, 11.48, 13.86], [9.12, 2.01, 4.59], [4.59, 5.72, 5.78], [9.61, 13.29, 11.45], [7.35, 3.4, 8.19]]}}, "density": {"method": "The volume that VASP's r²SCAN+rVV10 gave after the learned potential's quench.", "known_error": "It was about 4% under the measured density in 32 chalcogenide glasses and films.", "g_per_cm3": 4.93}, "thermal_conductivity": {"method": "Calculated by the harmonic theory of Allen and Feldman, in r²SCAN+rVV10 without spin, by our plane-wave PAW DFT code. That relaxed the cell's atoms again at its volume, to 0.003 eV/Å, and found its force constants by perturbation theory, at 300 eV and Γ. They were interpolated to 4×4×4 wavevectors. The long-ranged forces of the Born charges are left out in this cell, where the filled and empty levels at that k-point, which may be a defect's, lie within 0.5 eV, and the levels there are smeared by 0.05 eV. A mode's diffusivity sums its couplings to the others by the heat flux, and we gave that sum's delta function a Gaussian's standard deviation of 0.41 meV, which is four spacings of the lower half of the modes. The modes have Bose–Einstein statistics, and the structure is frozen at every temperature. Anharmonicity, the long free paths of sound waves, any electrons' heat and a film's interfaces are left out.", "known_error": "It usually reads low, and it failed its check on changes. For about 35 chalcogenide glasses and films at room temperature, it gave a median of about 0.75 of the measured value, and 0.6 to 1.15 for eight in ten. Most bulk selenides read about 0.7, as did Ge₂Sb₂Te₅, the best-measured film, while one laboratory's films and two Te-rich glasses mostly read high. It followed the changes among bulk Ge–Ga–Se glasses, but among like tellurides it did worse than assuming none. Other temperatures are unchecked, and many such glasses soften or crystallise below 600 K.", "at_300_k_w_per_m_k": 0.176, "along_x_y_and_z_at_300_k_w_per_m_k": [0.191, 0.17, 0.167], "by_temperature_w_per_m_k": {"100 K": 0.159, "150 K": 0.169, "200 K": 0.173, "250 K": 0.175, "300 K": 0.176, "400 K": 0.177, "500 K": 0.178, "600 K": 0.178}}, "run_times": ["r²SCAN+rVV10 relaxation, perturbation theory and Allen–Feldman sums in our DFT code (100 atoms): 916 s on 16 vCPUs (AMD EPYC)."]}